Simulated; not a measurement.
{"formula": "LaGe", "space_group": "Pnma", "property": "magnetic ground state among collinear orders", "method": {"name": "r²SCAN", "program": "dft", "known_error": "On metals with no moment on V to Ni or in an f shell in our tests, it told rightly whether a magnet has a net moment or is an antiferromagnet in 4 of 7, gave moments to 7 of 18 that have no magnetic order, and made weak magnets' moments several times too large. Its competing phases and elements may have used one too. Put on one zero, their energies agreed within 0.13 meV per atom in nine of ten, but about one magnetic run in fifty ended in another state."}, "notes": ["The moments are spins alone, and a site's is that within a sphere whose radius is about 0.4 of its atom's shortest bond.", "A real form can lie above another if it is made at high pressure or temperature. DFT can also misrank two forms, as r²SCAN puts rutile above anatase, and hcp Co above bcc."], "caution": "Some of these results are doubtful; see the notes after them.", "values": {"magnetic_order": "antiferromagnetic", "kind_of_order_is_decided_in_this_method": false, "net_moment_μB_per_formula_unit": 0.0, "site_moments_μB": {"La": [0.07, -0.07]}, "list_of_orders": [{"order": "the ground state's order", "energy_meV_per_magnetic_atom": -4.7}, {"order": "parallel spins", "energy_meV_per_magnetic_atom": 0}, {"order": "no moments", "energy_meV_per_magnetic_atom": 2.0}]}, "structure": {"cell": {"a": 8.495, "b": 4.147, "c": 6.13}, "sites": [["La", "4c", 0.1809, 0.25, 0.1169], ["Ge", "4c", 0.0359, 0.25, 0.6297]], "relaxed_in": "r²SCAN", "starting_structure": "a calculated one from the Materials Project"}, "ground_state": {"method": "r²SCAN", "program": "dft", "energy_above_hull_meV_per_atom": 14}, "notes_on_the_results": {"notes": ["By their coarse meshes of k-points, the list's energies can be several meV off.", "The crystal lies 14 meV per atom above another structure of this formula, a measured one (COD 7222537) in space group Cmcm.", "The magnetic order is undecided, since the lowest states are too close to rank with confidence. One of them has a net moment of 0.3 μB per formula unit, and the values are for another. Spins are parallel out to 3.88 Å, and opposed in all of the La–La pairs at 3.97 Å and in none at 4.15 Å. The spins form alternating (001) layers, 1.4 to 1.6 Å apart. Only some starts reach its moments, and DFT often gives such a metal moments that the real one lacks, so this one's may not be real.", "This is the lowest state found from seven collinear starts. The list's distances and energies, per La, are from rougher runs with fewer k-points, on the structure relaxed from parallel spins. With the full k-points, and relaxed only where that promised a gain, this state lies 3.1 meV per La below parallel spins. Relaxing this order promised next to no gain, so its structure is the one to which the parallel start relaxed."]}}